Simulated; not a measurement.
{"formula": "DyCo4B", "space_group": "P6/mmm", "property": "optical response and colour of a metal", "method": {"name": "r²SCAN", "program": "our DFT code", "known_error": "In our tests on 21 metals, its reflectance near 633 nm missed the measured one by 4 percentage points in the median, but by 19 to 28 in copper, TiN and AuAl₂, and in an earlier test by 38 in VN."}, "notes": ["The spectrum is that of independent particles, without local fields or spin–orbit coupling. The free electrons' damping isn't calculated, but taken as 0.1 eV. The transitions between bands are smeared by 0.1 eV, and their lifetimes, which would smooth peaks and dips, are left out.", "A reflectance is a flat surface's at normal incidence, and the colour is that of its mirror reflection in daylight. They and ε are means over polarisations. The film is free-standing and has that mean ε, and the sunlight is AM1.5G. The sphere is far smaller than the wavelength, and a value for a range is a mean over photon energy.", "These are the figures of the magnetic order that is given, and can change much with that order. The plasma energy and colour can be far off if the moments are false. Its magnetic order, with its orbitals, has less symmetry than the structure, and so adds to any difference between polarisations. Domains, or warmth, would average that part out. The 4f electrons of Dy are held in the core, so every transition from or to them is missing.", "The lowest plasmon is taken as the first energy at which ε₁ rises through zero with an ε₂ under 2, or under 5 if that zero is sharp. The strongest peak of energy loss can lie far higher. Over 8 eV ε₁ often grazes zero, so the plasmon can be many eV wide, and another zero could have counted. Its energy hasn't been tested against measurement.", "The remaining notes are on the crystal's structure and ground state.", "Dy is calculated as trivalent, with its 4f electrons held in the core, so their moment and levels are left out. Its PAW file is pslibrary's, regenerated with an added f projector that was set by agreement with VASP.", "r²SCAN puts the magnetic metals Cr, Fe and Co too low in energy beside many of their compounds, so one that has been made can seem unstable, most of all where that element is among its competing phases.", "r²SCAN can give a metal moments that are too large, or that the real one lacks, and can choose the wrong order."], "caution": "The crystal's structure or ground state is in some doubt; see the notes after the results.", "values": {"unscreened_plasma_energy_of_free_electrons_eV": 3.28, "least_unscreened_plasma_energy_over_polarisations_eV": 2.77, "polarisation_of_plasmon_and_onset": "along c", "lowest_plasmon_eV": 15.69, "interband_onset_eV": null, "reflectance_percent": {"450 nm": 53, "550 nm": 58, "633 nm": 62, "650 nm": 62}, "permittivity_at_633_nm": {"ε1": -6.0, "ε2": 23}, "interband_ε2": {"0.5 eV": 75, "0.75 eV": 57, "1 eV": 49, "1.25 eV": 36, "1.5 eV": 31, "2 eV": 22, "3 eV": 14, "5 eV": 6.7}, "plasmonic_quality_−ε1/ε2_at_633_nm": 0.26, "colour_CIELAB": {"L*": 81, "a*": 1, "b*": 4, "C*": 4}, "sunlight_absorbed_by_an_opaque_piece_percent": 38, "daylight_through_a_10_nm_film_percent": 22, "width_of_hyperbolic_range_eV": 0.0, "absorption_of_a_small_sphere_in_water_um2_per_um3": {"400 to 700 nm": 15, "700 to 1350 nm": 4.1}, "mean_interband_ε2_from_800_to_2500_nm": 48}, "structure": {"cell": {"a": 5.006, "c": 6.756}, "sites": [["Dy", "1a", 0, 0, 0], ["Dy", "1b", 0, 0, 0.5], ["Co", "2c", "1/3", "2/3", 0], ["Co", "6i", 0.5, 0, 0.2859], ["B", "2d", "1/3", "2/3", 0.5]], "relaxed_in": "r²SCAN", "starting_structure": "a calculated one from the Materials Project"}, "ground_state": {"method": "r²SCAN", "program": "our DFT code", "energy_above_hull_meV_per_atom": 47, "magnetic_order_without_4f_moments": "ferromagnetic", "kind_of_order_is_decided_in_this_method": false}, "notes_on_the_results": {"notes": ["The free electrons' plasma energy is 3.28 eV (2.8 across c and 4.0 along c). The plasmon is given for light polarised along c, where the crystal conducts best. That polarisation's ε₁ first rises through zero at 9.53 eV, but with an ε₂ of 2.3 that is too damped to count as a plasmon. With such a loss a zero counts only if its width is under a fifth of its energy, and this one's width is 3.54 eV. The lowest zero that is sharp, or has little loss, is the plasmon at 15.69 eV.", "For light polarised along c, the ε₂ of the transitions between bands is already over 1 at 0.3 eV, the lowest energy that is looked at, so no onset is given. A clear window, in which it stays under 1 just above the plasmon, is looked for only where the plasmon lies under 5 eV.", "At 633 nm, depending on the polarisation, the reflectance runs from 60 to 62%, a contrast of 2 points.", "The absorption of a small sphere of it in water has no strong, clear peak between 0.5 and 5 eV, but rises to 70 μm² per μm³ by 5 eV. The sphere's plasmon needs ε₁ near −3.5 and a small ε₂.", "From 0.33 eV to 0.98 eV, ε₁ is negative for one polarisation and positive for another, and that is the widest of several such stretches. But to count as hyperbolic it has to be larger in size than ε₂ in both, and no such range is 0.05 eV wide. Within that stretch it comes nearest at 0.68 eV, where ε is 8.0 + 62i across c and −19 + 63i along c.", "The remaining notes are on the crystal's structure and ground state.", "The magnetic order is undecided, since no other order was obtained on this structure.", "A distortion to a lower symmetry strains the crystal by up to 1.3% and shifts atoms by up to 0.03 Å, which is averaged out in the structure that is given."]}, "run_times": {"this_property": ["Our DFT code, r²SCAN single point with independent-particle optics (12 atoms, 800 k-points, 98 empty bands, spin-polarised): 35 min on 16 vCPUs (AMD EPYC)."]}}